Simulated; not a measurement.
{"formula": "Li3NiCoMnO6", "space_group": "C2", "property": "relaxed structure and ground state", "method": {"name": "r²SCANh", "program": "dft", "in_general": "The crystal is relaxed with density functional theory in a plane-wave PAW code, using r²SCANh, a hybrid of r²SCAN with a tenth of exact exchange, with spin. DFT starts from a learned potential's guess (PET-MAD or PET-OMat) where that lies near the starting structure, and from the starting structure too where the guess goes far. A few collinear magnetic orders are tried wherever a moment survives, and the relaxation keeps the starting symmetry unless such an order lowers it. All this is at 0 K, for perfectly ordered crystals, without zero-point energy, spin–orbit coupling, a Hubbard U or long-range dispersion forces. Here r²SCAN relaxes each crystal first and searches its magnetic orders. r²SCANh then relaxes it again on a coarser k-mesh, and its energy is corrected to the usual mesh by the change that r²SCAN shows between the two. That leaves an error of about 2 meV per atom in an insulator, and up to 20 in a metal. Where both functionals give a crystal no moments and a gap of over 0.15 eV, and r²SCAN shows that the coarser mesh displaces its structure, that is corrected in the same way.", "caveats": ["The hcp Co that was compared keeps the crystal's symmetry. In our tests in HSE06, a state of its d orbitals with lower symmetry lay up to 0.11 eV per atom below that, though still above fcc Co.", "Elemental Ni's magnetic order and energy are in doubt, since its d orbitals have several states. In our tests in HSE06, a ferromagnet of lower symmetry lay 0.05 eV per atom below the cubic one that was compared.", "If this gap lies between the filled and the empty d levels of Co, a hybrid may overstate it, since in pyrite HSE06 sets such levels over 1 eV farther apart than GW does (Zhang and Jiang, 2021, Front. Chem. 9, 747972).", "The real crystal has Ni, Co and Mn mixed on one site. This is an ordered model of it."]}, "values": {"volume_Å3_per_atom": 8.27, "density_g_per_cm3": 4.84, "formation_energy_eV_per_atom": -1.947, "band_gap_eV": 2.91, "least_direct_gap_eV": 3.04, "magnetic_order": "antiferromagnetic", "net_spin_moment_μB_per_formula_unit": 0.0, "largest_atomic_spin_moment_μB": 2.6}, "structure": {"cell": {"a": 4.939, "b": 8.529, "c": 4.995, "beta": 109.4}, "sites": [["Li", "2a", 0, 0, 0], ["Li", "2a", 0, 0.3324, 0], ["Li", "2a", 0, 0.6703, 0], ["Ni", "2b", 0, 0.1668, 0.5], ["Co", "2b", 0, 0.8333, 0.5], ["Mn", "2b", 0, 0.4996, 0.5], ["O", "4c", 0.222, 0.665, 0.7254], ["O", "4c", 0.2469, 0.4909, 0.2784], ["O", "4c", 0.2497, 0.3441, 0.7239]], "relaxed_in": "r²SCANh", "starting_structure": "a calculated one from the Materials Project", "before_relaxation": {"space_group": "C2", "cell": {"a": 5.041, "b": 8.854, "c": 5.12, "beta": 108.85}, "sites": [["Li", "2a", 0, 0, 0], ["Li", "2a", 0, 0.3322, 0], ["Li", "2a", 0, 0.6652, 0], ["Ni", "2b", 0, 0.1656, 0.5], ["Co", "2b", 0, 0.8304, 0.5], ["Mn", "2b", 0, 0.4996, 0.5], ["O", "4c", 0.2273, 0.658, 0.7309], ["O", "4c", 0.2406, 0.496, 0.2742], ["O", "4c", 0.2451, 0.3435, 0.7255]]}}, "notes_on_the_results": {"notes": ["Relaxed Li₃NiCoMnO₆: space group C2, 12 atoms in the primitive cell, 8.27 Å³ per atom, 4.84 g/cm³", "Neighbours: Li1, Li2 and Li3 have 6 O at 2.02 to 2.16 Å [LiO₆ octahedron, angles 82 to 97°]. Ni has 6 O (4 at 2.03 and 2 at 2.04 Å) [NiO₆ octahedron, angles 84 to 96°]. Co has 6 O (4 at 1.92 and 2 at 1.93 Å) [CoO₆ octahedron, angles 83 to 93°]. Mn has 6 O (4 at 1.90 and 2 at 1.91 Å) [MnO₆ octahedron, angles 84 to 93°]. O1, O2 and O3 have 1 Mn at 1.90 to 1.91 Å, 1 Co at 1.92 to 1.93 Å, 3 Li at 2.02 to 2.16 Å and 1 Ni at 2.03 to 2.04 Å. The shortest Li–Li distance is 2.81 Å, Ni–Mn 2.84 Å, Ni–Co 2.84 Å, Co–Mn 2.85 Å, Li–Co 2.86 Å, Li–Ni 2.87 Å and Li–Mn 2.87 Å.", "Formation energy: −1.947 eV per atom, from bcc Li (space group Im-3m), ferromagnetic fcc Ni (space group Fm-3m), ferromagnetic fcc Co (space group Fm-3m; r²SCANh puts this form 136 meV per atom lower than hcp Co), antiferromagnetic δ-Mn (space group Im-3m, not its usual form) and O₂ molecules.", "Magnetism: antiferromagnetic, with no net moment. Spins are opposed in 2/3 of the Mn–Ni pairs at 2.85 Å. The spins form alternating (100) layers, 2.3 Å apart. The moments within atomic spheres, whose radii are about 0.4 of each atom's shortest bond and so grow with it, are Ni ±1.66, Mn ±2.60, O1 ±0.05, O2 ±0.05, O3 ±0.06 μB. r²SCAN searched the magnetic orders from 18 collinear starts, and its best with opposed spins was then relaxed in r²SCANh, as were parallel spins. In r²SCANh it lies 4.2 meV per Ni or Mn atom below them. In r²SCAN itself, the best order with opposed spins lies 6.8 meV per Ni or Mn atom below parallel spins.", "r²SCAN had relaxed the crystal to 8.32 Å³ per atom.", "The hcp Co that was compared keeps the crystal's symmetry. In our tests in HSE06, a state of its d orbitals with lower symmetry lay up to 0.11 eV per atom below that, though still above fcc Co. Elemental Ni's magnetic order and energy are in doubt, since its d orbitals have several states. In our tests in HSE06, a ferromagnet of lower symmetry lay 0.05 eV per atom below the cubic one that was compared.", "Band gap (r²SCANh): 2.91 eV, indirect. The least direct gap is 3.04 eV. That is in the zone of the magnetic cell, which is twice as large as the crystal's primitive cell and folds its bands. If this gap lies between the filled and the empty d levels of Co, a hybrid may overstate it, since in pyrite HSE06 sets such levels over 1 eV farther apart than GW does (Zhang and Jiang, 2021, Front. Chem. 9, 747972). On this structure r²SCAN's gap is 1.74 eV, and its least direct gap is 1.81 eV."]}, "run_times": {"this_calculation": ["r²SCAN single point, 29 runs: from 4 s (12 atoms, 63 k-points, light settings) to 38 s (12 atoms, 100 k-points, spin-polarised) on 4 vCPUs, summing to 8.3 min.", "r²SCAN single point, 33 runs (spin-polarised): from 5 s (24 atoms, 32 k-points, light settings) to 34 s (24 atoms, 245 k-points) on 16 vCPUs, summing to 7.4 min.", "r²SCAN relaxation, 5 runs (spin-polarised): from 7 s (12 atoms, 100 k-points, 5 steps) to 43 s (12 atoms, 192 k-points, 9 steps) on 16 vCPUs, summing to 1.8 min.", "r²SCANh single point, 3 runs (spin-polarised): from 48 s to 64 s (both of those: 12 atoms, 4×4×4 k-mesh) on 16 vCPUs (AMD EPYC), summing to 2.9 min.", "PBEsol+U single point, 4 runs (spin-polarised): from 5 s (12 atoms, 3×3×3 k-mesh) to 9 s (24 atoms, 12 k-points) on 4 vCPUs (AMD EPYC), summing to 28 s.", "r²SCANh single point, 3 runs (spin-polarised): from 3.1 min (12 atoms, 4×4×4 k-mesh) to 7.4 min (24 atoms, 32 k-points) on 16 vCPUs (AMD EPYC), summing to 14 min.", "PBEsol+U search for the lowest filling of the orbitals (12 atoms, 3×3×3 k-mesh, spin-polarised, light settings): 88 s on 4 vCPUs (AMD EPYC).", "r²SCANh relaxation, 2 runs (spin-polarised, 5 steps): 71 s (12 atoms, 4×4×4 k-mesh) and 1.7 min (24 atoms, 32 k-points) on 16 vCPUs (AMD EPYC).", "r²SCAN single point with band energies, 3 runs (24 atoms, 224 k-points, spin-polarised): from 25 s (bands at 55 k-points) to 38 s (bands at 124 k-points) on 16 vCPUs (AMD EPYC), summing to 89 s.", "r²SCANh single point with band energies (24 atoms, 40 k-points, bands at 8 k-points, spin-polarised): 78 s on 16 vCPUs (AMD EPYC).", "Together these used 9.1 vCPU-hours."]}}